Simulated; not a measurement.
{"formula": "NaPb2InCl6", "space_group": "R3", "property": "band gap", "method": {"name": "HSE06, without phonons or spin–orbit coupling, but for the values that name the coupling", "program": "dft", "known_error": "In our tests on 56 compounds of Tl, Pb or Bi, HSE06 without spin–orbit coupling missed the measured gap by 0.5 eV on average, and was usually too wide."}, "notes": ["HSE06's band edges were sought on its k-mesh, at points where the ground state's bands lie at or near their edges, and where its own levels pointed to a narrower gap. So a place that symmetry doesn't fix is usually taken from those bands, and is only rough.", "The change that spin–orbit coupling makes to the gap is from HSE06 made self-consistent with it.", "If this is a halide perovskite, its gap with the coupling is far too narrow: in our tests by 0.5 eV with germanium, and in static cubic cells by 1.1 to 2.1 with tin and 1.5 with lead.", "Coordinates of k are in the reciprocal axes of the conventional cell."], "caution": "The crystal's structure or ground state is in some doubt; see the notes after the results.", "values": {"band_gap_eV": 3.42, "gap_type": "indirect", "valence_top_at": "zone-boundary point k = (0, 0, 1.5)", "conduction_bottom_at": "near k = (0.22, 0.5, 0.56)", "least_direct_gap_eV": 3.46, "least_direct_gap_at": "zone-boundary point k = (0, 0, 1.5)", "band_gap_with_spin_orbit_eV": 2.86, "least_direct_gap_with_spin_orbit_eV": 3.05}, "structure": {"cell": {"a": 7.657, "c": 17.155}, "sites": [["Na", "3a", 0, 0, 0], ["Pb", "3a", 0, 0, 0.2262], ["Pb", "3a", 0, 0, 0.7105], ["In", "3a", 0, 0, 0.4714], ["Cl", "9b", 0.0375, 0.3954, 0.2703], ["Cl", "9b", 0.0867, 0.7054, 0.7821]], "relaxed_in": "r²SCAN+rVV10", "starting_structure": "a calculated one from the Alexandria database"}, "ground_state": {"method": "r²SCAN+rVV10", "program": "dft", "energy_above_hull_meV_per_atom": 70, "band_gap_eV": 2.91, "band_gap_with_spin_orbit_eV": 2.35, "magnetic_order": "none"}, "notes_on_the_results": {"notes": ["The remaining notes are on the crystal's structure and ground state.", "The crystal's relaxation moved far from the starting structure."]}, "run_times": {"this_property": ["HSE06 single point with band energies, 2 runs (10 atoms, bands at 3 k-points): 22 s (16 k-points) and 28 s (50 k-points) on 16 vCPUs (Intel Xeon).", "HSE06+SOC single point with band energies (10 atoms, 16 k-points, bands at 3 k-points): 2.5 min on 16 vCPUs (Intel Xeon).", "Together these used 53 vCPU-minutes."]}}